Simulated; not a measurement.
{"formula": "Mn3Pt7", "space_group": "C2/m", "property": "magnetic ground state among collinear orders", "method": {"name": "r²SCAN", "program": "dft", "known_error": "On metals of V to Ni other than oxides and halides in our tests, it told rightly whether a magnet has a net moment or is an antiferromagnet in 82 of 96, made strong magnets' net moments 14% too large on average, and gave moments to 13 of 22 that have no magnetic order. Its competing phases and elements may have used one too. Put on one zero, their energies agreed within 0.13 meV per atom in nine of ten, but about one magnetic run in fifty ended in another state."}, "notes": ["The moments are spins alone, and a site's is that within a sphere whose radius is about 0.4 of its atom's shortest bond.", "A label such as Mn1 counts that element's sites, in the structure's order.", "The values with spin–orbit coupling rest on a further run, with no atom moved and the spins started along c. All the others leave it out.", "r²SCAN can give a metal moments that are too large, or that the real one lacks, and can choose the wrong order."], "caution": "Some of these results are doubtful; see the notes after them.", "structure": {"cell": {"a": 14.162, "b": 3.913, "c": 5.518, "beta": 102.01}, "sites": [["Mn", "2a", 0, 0, 0], ["Mn", "4i", 0.1982, 0, 0.6058], ["Pt", "2c", 0, 0, 0.5], ["Pt", "4i", 0.2011, 0, 0.1067], ["Pt", "4i", 0.3967, 0, 0.695], ["Pt", "4i", 0.4007, 0, 0.1978]], "relaxed_in": "r²SCAN", "starting_structure": "a calculated one from the Alexandria database"}, "values": {"magnetic_order": "antiferromagnetic", "kind_of_order_is_decided_in_this_method": true, "net_moment_μB_per_formula_unit": 0.0, "site_moments_μB": {"Mn1": [4.11, -4.11], "Mn2": [4.05, -4.05], "Pt2": [0.06, -0.06], "Pt3": [0.06, -0.06], "Pt4": [0.1, -0.1]}, "with_spin_orbit": {"sizes_of_spin_moments_μB": {"Mn": 4.05}}, "without_it_on_the_same_k_points": {"sizes_of_spin_moments_μB": {"Mn": 4.07}}, "list_of_orders": [{"order": "the ground state's order (spins opposed in all of the Mn2–Mn2 pairs at 2.90 Å, all of the Mn1–Mn2 pairs at 3.86 Å and none at 3.88 Å)", "energy_meV_per_magnetic_atom": -64}, {"order": "spins opposed in all of the Mn2–Mn2 pairs at 2.90 Å, none of the Mn1–Mn2 pairs at 3.86 Å and none at 3.88 Å", "energy_meV_per_magnetic_atom": -62}, {"order": "spins opposed in all of the Mn2–Mn2 pairs at 2.90 Å, all of the Mn1–Mn2 pairs at 3.86 Å and all at 3.88 Å", "energy_meV_per_magnetic_atom": -51}, {"order": "parallel spins", "energy_meV_per_magnetic_atom": 0}]}, "ground_state": {"method": "r²SCAN", "program": "dft", "energy_above_hull_meV_per_atom": 21}, "notes_on_the_results": {"notes": ["By their coarse meshes of k-points, the list's energies can be several meV off.", "Spins are opposed in all of the Mn2–Mn2 pairs at 2.84 Å and in half of the Mn1–Mn2 pairs at 3.89 Å. The spins form alternating (001) layers, 1.1 to 2.1 Å apart.", "This is the lowest state found from 13 collinear starts. The list's distances and energies, per Mn, are from rougher runs with fewer k-points, on the structure relaxed from parallel spins. With the two compared states relaxed and with the full k-points, this state lies 68 meV per Mn below parallel spins. The list leaves out further states, from −50 up."]}}